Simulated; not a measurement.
{"formula": "ZrRu6P4", "space_group": "P-6m2", "property": "surface energy and work function", "of": {"face": "(1 0 -1 0)", "terminations": ["half a plane of Ru, with 2 P at 1.20 Å beneath it as cut", "half a plane of Ru, with 2 Ru at 0.44 Å beneath it as cut"]}, "method": {"name": "r²SCAN on a slab", "program": "dft", "known_error": "In our r²SCAN tests, work functions were 0.2 eV too low on average and up to 0.7 (37 faces of 16 crystals), and five elements' mean surface energies within 21% of measurement; compounds' are untested."}, "notes": ["The surface stress is rough: in our test on one face of a metal, it went from 0.8 to 1.9 N/m with the mesh and the thickness.", "The cut leaves half of one plane on each side, and a face that ends in a whole plane can have very different values.", "The slab's two sides differ, so its energy and stress are their means, and any pair of numbers is in the order of the terminations.", "The slab is bare and stoichiometric. A learned potential (PET-OMat) chose its cut and starting positions, from which r²SCAN relaxed it, with its middle held. A reconstruction may have been missed, and no other thickness was tried."], "values": {"mean_surface_energy_J_per_m2": 2.33, "work_function_eV": [4.45, 4.58], "mean_tensile_surface_stress_averaged_over_directions_N_per_m": 1.7, "outer_atoms_move_out_from_slab_middle_A": [{"Ru": -0.28}, {"Ru": -0.26}]}, "structure": {"cell": {"a": 6.841, "c": 3.707}, "sites": [["Zr", "1a", 0, 0, 0], ["Ru", "3j", 0.5336, 0.4664, 0], ["Ru", "3k", 0.1957, 0.8043, 0.5], ["P", "1c", "1/3", "2/3", 0], ["P", "3k", 0.8109, 0.1891, 0.5]], "relaxed_in": "r²SCAN", "starting_structure": "a calculated one, made by putting other elements into a structure from the Materials Project or the Crystallography Open Database and relaxing it with the learned potential PET-OMat", "slab": {"atoms": 44, "thickness_A": 11.8, "surface_cell": {"a": 6.84, "b": 7.41, "gamma": 90.0}}}, "ground_state": {"method": "r²SCAN", "program": "dft", "energy_above_hull_meV_per_atom": 12, "magnetic_order": "none"}, "notes_on_the_results": {"notes": ["The cut breaks 23.7 Ru–P (2.28 to 2.48 Å), 19.7 Ru–Ru (2.73 to 2.83 Å) and 11.8 Zr–Ru (2.97 to 3.44 Å) bonds per nm², for the two new faces together.", "Another cut of this face gives 2.31 J/m², as the mean of its two sides."]}, "run_times": {"this_property": ["The learned potential PET-OMat, first guess at the structure, which DFT may not use (11 atoms): 8 s on 4 vCPUs (AMD EPYC).", "The learned potential PET-OMat, screening and relaxations of candidate slabs, 3 runs (at most 112 atoms): from 33 s (1 face) to 4.7 min (11 faces) on 16 vCPUs (AMD EPYC), summing to 6.4 min.", "r²SCAN relaxation in a fixed cell, 4 runs (cell with vacuum): from 38 s (33 atoms, 36 k-points, 6 steps) to 71 s (44 atoms, 30 k-points, 6 steps) on 16 vCPUs, summing to 3.7 min.", "r²SCAN single point, 6 runs: from 32 s (33 atoms, 64 k-points, cell with vacuum) to 3.0 min (55 atoms, 64 k-points, cell with vacuum) on 16 vCPUs (Intel Xeon), summing to 9.1 min.", "r²SCAN single point, 2 runs (11 atoms): 49 s (1,152 k-points) and 2.5 min (1,320 k-points) on 4 vCPUs (Intel Xeon).", "Together these used 5.4 vCPU-hours.", "These runs were for 4 cuts of its faces together."]}}